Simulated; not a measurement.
{"formula": "PbS", "space_group": "Pnma", "property": "lattice thermal conductivity", "of": {"temperature_K": 300}, "method": {"name": "the phonons' Boltzmann equation with three-phonon, four-phonon and isotope scattering, and wave-like tunnelling between branches, on forces from r²SCAN+rVV10", "program": "The DFT code, phono3py 4.13 and FourPhonon 1.3, with our own scripts for the force constants", "known_error": "In our test of r²SCAN+rVV10 near 300 K on 14 crystals of layers or chains, and none of molecules, it was typically a factor of 1.4 from the measured value, and mostly too high."}, "notes": ["The conductivity is a mean over directions, for the perfect lattice as it is at 0 K, whether or not that survives to this temperature.", "The force constants were fitted to the forces in 140 randomly displaced supercells, with Born charges found by perturbation theory with r²SCAN.", "Across weak bonds the value is the least sure: in three layered crystals, other random supercells moved it by 11 to 24%, and the ratio of the best direction to the worst by up to 37%.", "The strongest bonds set the cubic forces' share, which says little of a loosely held atom.", "The carriers' medians are weighted by the heat that each mode carries, and that of the free path needn't be the product of the other two. These medians follow whichever modes still carry the heat, so more scattering can raise them.", "The carriers' speed along a direction is only its part that way, and the figures that name no direction are of the mean.", "Branches are counted from the lowest at each wavevector.", "The phonons' mesh has 1,445 wavevectors, and a listed mode's share of the heat is that of all its equivalent wavevectors together. The modes nearest Γ also stand for the longer waves that the mesh misses, so their shares, and those of the lowest frequencies, depend on the mesh.", "Tunnelling between branches is in the conductivity, and is left out of the shares of the heat and of the medians.", "The grains' walls are taken to scatter every phonon. The values by axis within one grain have the bulk crystal's tunnelling.", "Wavevectors q are in the reciprocal axes of the conventional cell.", "The vibrations are calculated without spin–orbit coupling, which can shift them with such heavy atoms.", "The remaining notes are on the crystal's structure and ground state.", "Without spin–orbit coupling, the gap in r²SCAN+rVV10 of a compound of Pb, Bi or Po can be far wider than the real one, as it is in PbTe and Bi₂Te₃.", "With spin–orbit coupling a gap in r²SCAN+rVV10 is usually too narrow, so it needn't be nearer the real one than the gap without."], "caution": "Some of these results are doubtful; see the notes after them.", "values": {"conductivity_W_per_m_K": 1.8, "conductivity_by_axis_W_per_m_K": {"a": 0.84, "b": 2.3, "c": 2.2}, "isotopically_pure_conductivity_W_per_m_K": 1.8, "conductivity_in_100_nm_grains_W_per_m_K": 1.5, "conductivity_by_axis_within_one_100_nm_grain_W_per_m_K": {"a": 0.7, "b": 2.0, "c": 1.9}, "frequency_below_which_heat_is_carried_in_100_nm_grains_cm-1": {"50%": 47, "90%": 173}, "percent_of_heat_by_the_lowest_three_branches_in_100_nm_grains": 39, "lattice_thermal_diffusivity_mm2_per_s": 1.2, "isochoric_heat_capacity_MJ_per_m3_K": 1.52, "heat_carriers": {"median_free_path_nm": 8.5, "median_speed_km_per_s": 1.5, "median_lifetime_ps": 6.8, "percent_of_heat_capacity_that_carries_half_the_heat": 3.9}, "heat_carriers_along_the_best_direction": {"median_speed_km_per_s": 1.3, "median_lifetime_ps": 6.3, "percent_of_heat_capacity_that_carries_half_the_heat": 2.5}, "heat_carriers_along_the_worst_direction": {"median_speed_km_per_s": 0.82, "median_lifetime_ps": 9.8, "percent_of_heat_capacity_that_carries_half_the_heat": 1.1}, "frequency_below_which_heat_is_carried_cm-1": {"50%": 37, "90%": 165}, "percent_of_heat_by_frequency_cm-1": {"0 to 20": 23, "20 to 40": 29, "40 to 60": 14, "60 to 80": 11, "80 to 100": 3, "100 to 120": 0, "120 to 140": 2, "140 to 160": 6, "160 to 180": 5, "180 to 200": 4, "over 200": 3}, "percent_of_heat_by_branch": {"1": 21, "2": 15, "3": 9, "4": 7, "5": 4, "6": 2, "7 to 24": 41}, "modes_that_carry_the_most_heat": [{"branch": 3, "at": "q = (0, 1/17, 0)", "equivalent_wavevectors": 2, "frequency_cm-1": 16, "speed_km_per_s": 3.3, "lifetime_ps": 41, "percent_of_heat": 1.2}, {"branch": 4, "at": "q = (1/5, 1/17, 1/17)", "equivalent_wavevectors": 8, "frequency_cm-1": 26, "speed_km_per_s": 2.7, "lifetime_ps": 15, "percent_of_heat": 1.1}, {"branch": 1, "at": "q = (1/5, 1/17, 2/17)", "equivalent_wavevectors": 8, "frequency_cm-1": 16, "speed_km_per_s": 2.1, "lifetime_ps": 26, "percent_of_heat": 0.9}, {"branch": 3, "at": "q = (0, 0, 1/17)", "equivalent_wavevectors": 2, "frequency_cm-1": 14, "speed_km_per_s": 2.8, "lifetime_ps": 41, "percent_of_heat": 0.9}, {"branch": 2, "at": "q = (1/5, 0, 1/17)", "equivalent_wavevectors": 4, "frequency_cm-1": 13, "speed_km_per_s": 1.8, "lifetime_ps": 47, "percent_of_heat": 0.9}, {"branch": 4, "at": "q = (0, 1/17, 1/17)", "equivalent_wavevectors": 4, "frequency_cm-1": 25, "speed_km_per_s": 3.3, "lifetime_ps": 14, "percent_of_heat": 0.8}, {"branch": 2, "at": "q = (0, 1/17, 1/17)", "equivalent_wavevectors": 4, "frequency_cm-1": 8, "speed_km_per_s": 1.4, "lifetime_ps": 77, "percent_of_heat": 0.8}, {"branch": 1, "at": "q = (1/5, 1/17, 0)", "equivalent_wavevectors": 4, "frequency_cm-1": 12, "speed_km_per_s": 1.9, "lifetime_ps": 35, "percent_of_heat": 0.7}], "heat_capacity_weighted_anharmonic_linewidth_percent_of_frequency": 5.2, "cubic_forces_at_classical_thermal_displacements_percent_of_harmonic": 23, "four_phonon_percent_of_heat_carrying_phonons_scattering": 10, "tunnelling_percent_of_conductivity": 10}, "measured": ["Measured on PbS (Fm-3m): thermal conductivity 2.12 W/(m K) (polycrystal, 300 K, less the electrons' part, laser flash).", "Measured on PbS (galena, Fm-3m): thermal conductivity 2.3 W/(m K).", "Measured on PbS (Fm-3m): thermal conductivity 0.024 W/(cm K), or 2.4 W/(m K) (300 K, lattice part).", "Measured on PbS (Fm-3m): thermal conductivity 2.9 W/(m K) (300 K).", "Measured on PbS (Fm-3m): thermal conductivity 3 W/(m K) (300 K, less the electrons' part, quoted experimental lattice conductivity).", "Measured on PbS (Fm-3m): thermal conductivity 2.3 W/(m K) (polycrystal, 295 K, laser flash)."], "structure": {"cell": {"a": 11.773, "b": 4.202, "c": 4.236}, "sites": [["Pb", "4c", 0.1254, 0.25, 0.137], ["S", "4c", 0.3566, 0.25, 0.0793]], "relaxed_in": "r²SCAN+rVV10", "starting_structure": "a calculated one from the Materials Project"}, "ground_state": {"method": "r²SCAN+rVV10", "program": "dft", "energy_above_hull_meV_per_atom": 14, "magnetic_order": "none"}, "notes_on_the_results": {"notes": ["The conductivity would be 10% higher without four-phonon scattering, and 1% lower in the relaxation-time approximation.", "Our own correction for the longest sound waves, which phono3py's mesh samples poorly, gives 5% of the conductivity.", "Tunnelling isn't calculated again for the mean values without four-phonon scattering, with one isotope of each element and in grains, but is held at 0.17 W/(m K).", "By the fitted force constants, the lowest optical mode at Γ is 15 cm⁻¹, moving the atoms mostly along c, with 87% of its kinetic energy on Pb and 13% on S; and the lowest mode of the waves that double the cell, at q = (1/2, 0, 0), is 12 cm⁻¹, moving the atoms mostly along c, with 87% of its kinetic energy on Pb and 13% on S. Under 40 cm⁻¹ the fit can be off by tens of cm⁻¹, and can hide a weak instability.", "At 300 K its phonons are strongly damped. Heat then also shifts their frequencies, which is left out, and can change the value by a third or more.", "A separate calculation of its harmonic spectrum, by frozen waves, found no imaginary mode at its own wavevectors.", "The remaining notes are on the crystal's structure and ground state.", "Started from a learned potential's guess instead, DFT relaxes the crystal into another form, with space group Fm-3m and 26.22 Å³ per atom, which is 14 meV per atom lower.", "The crystal lies 14 meV per atom above another structure of this formula, a measured one (COD 9013402) in space group Fm-3m."]}, "run_times": {"this_property": ["Drawing of randomly displaced supercells: 1 s on 4 vCPUs (Intel Xeon).", "r²SCAN+rVV10 single point, 116 runs: from 5 s (32 atoms, 2×2×2 k-mesh) to 19 s (40 atoms, 18 k-points) on 16 vCPUs (AMD EPYC), summing to 19 min.", "r²SCAN+rVV10 single point, 28 runs (24 atoms, 12 k-points): 11 to 20 s each on 4 vCPUs (AMD EPYC), summing to 7.4 min.", "r²SCAN DFPT permittivity and Born charges with their ground state (8 atoms, 120 k-points, further k-points of its own for the field's response): 33 s on 16 vCPUs (AMD EPYC).", "phono3py and FourPhonon, phonon Boltzmann transport with three-phonon scattering and randomly sampled four-phonon processes, after a fit of force constants to given forces (8 atoms, 1,445 three-phonon q-points): 2.8 min on 16 vCPUs (AMD EPYC).", "Together these used 6.5 vCPU-hours."]}}